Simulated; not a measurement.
{"formula": "C18H5F5", "space_group": "P-1", "property": "refractive index and optical absorption", "method": {"name": "r²SCAN+rVV10 by independent particles, moved to HSE06's gap, without excitons, local fields, phonons or spin–orbit coupling", "program": "dft", "known_error": "In our tests on three crystals of molecules or rare-gas atoms the refractive index was 6 to 9% too high, partly because their relaxed cells are denser than the measured ones."}, "notes": ["Local fields, which are strong in a molecule or a molecular ion, would lower the index most along its bonds, and can halve the birefringence.", "The onsets rest on HSE06's gap, which is too narrow in such crystals, and leave out excitons, which lower a real edge and so take back much of that error, or reverse it. In our two tests, that gap lay 0.3 and 0.4 eV above the measured edge of absorption.", "Coordinates of k are in the reciprocal axes of the conventional cell.", "The remaining notes are on the crystal's structure and ground state.", "In a crystal of molecules, the gap in r²SCAN+rVV10 was typically 35 to 45% narrower than by G₀W₀ in our tests."], "structure": {"cell": {"a": 7.243, "b": 7.766, "c": 12.782, "alpha": 99.65, "beta": 93.63, "gamma": 112.85}, "sites": [["C", "2i", 0.0877, 0.091, 0.2461], ["C", "2i", 0.1098, 0.2564, 0.3165], ["C", "2i", 0.135, 0.0976, 0.1424], ["C", "2i", 0.1804, 0.432, 0.2835], ["C", "2i", 0.1991, 0.5998, 0.3536], ["C", "2i", 0.2064, 0.2714, 0.1094], ["C", "2i", 0.214, 0.7465, 0.4132], ["C", "2i", 0.2298, 0.438, 0.179], ["C", "2i", 0.2336, 0.9081, 0.4781], ["C", "2i", 0.2366, 0.5337, 0.8298], ["C", "2i", 0.251, 0.0566, 0.5376], ["C", "2i", 0.2571, 0.7001, 0.898], ["C", "2i", 0.2702, 0.2186, 0.602], ["C", "2i", 0.2851, 0.3655, 0.6613], ["C", "2i", 0.3038, 0.5341, 0.7294], ["C", "2i", 0.3453, 0.8732, 0.8665], ["C", "2i", 0.3936, 0.712, 0.7005], ["C", "2i", 0.4153, 0.8796, 0.7681], ["H", "2i", 0.0341, 0.9565, 0.2723], ["H", "2i", 0.0741, 0.2524, 0.3973], ["H", "2i", 0.117, 0.9677, 0.0876], ["H", "2i", 0.243, 0.2766, 0.0288], ["H", "2i", 0.285, 0.5738, 0.1541], ["F", "2i", 0.1484, 0.3685, 0.8609], ["F", "2i", 0.1923, 0.6953, 0.9933], ["F", "2i", 0.365, 0.0344, 0.9312], ["F", "2i", 0.4618, 0.7203, 0.607], ["F", "2i", 0.5056, 0.0474, 0.741]], "relaxed_in": "r²SCAN+rVV10", "starting_structure": "a measured one from the Crystallography Open Database"}, "values": {"refractive_index_at_long_wavelengths": 2.07, "electronic_permittivity": 4.7, "refractive_index_at_589_nm": 2.35, "refractive_index_at_589_nm_by_polarisation": {"at 27° from a": 1.54, "at 37° from c": 1.81, "at 37° from b": 3.69}, "birefringence_at_long_wavelengths": 1.484, "birefringence_at_589_nm": 2.154, "abbe_number": 3.5, "onset_of_direct_absorption_at_1_per_μm_eV": 2.89, "onset_above_band_gap_eV": 0.01, "onset_of_direct_absorption_at_10_per_μm_eV": 2.92, "direct_absorption_at_589_nm_per_μm": 0, "efficiency_of_an_ideal_solar_cell_0.5_μm_thick_by_direct_absorption_percent": 5.1}, "ground_state": {"method": "r²SCAN+rVV10", "program": "dft", "energy_above_hull_meV_per_atom": 515, "magnetic_order": "none"}, "notes_on_the_results": {"notes": ["Every transition is moved up by 0.57 eV, which makes the least direct gap 2.89 eV, as in HSE06. That is also its band gap, to within 0.02 eV.", "The transition across r²SCAN+rVV10's least direct gap, at a point near k = (0.04, 0.01, −0.21), is weak: its Kane energy 2|p|²/m is 0.77 eV, as a mean over polarisations. The first transition at that point whose mean Kane energy is 1 eV or more lies 0.07 eV higher. But absorption is strong just above that gap, so the transition across the least direct gap doesn't describe the edge.", "Some polarisation reaches 1 per μm at 2.89 eV, and at 3.53 eV all of them do, a spread of 0.63 eV. The first polarisation lies at 38° from b and the last at 34° from a, 59° apart. In between, the strongest absorption falls back to 0.00 per μm, at 3.40 eV.", "Up to 10 eV, the mean ε₂, smoothed by 0.1 eV, has 7 peaks, of which the lowest in energy and the most prominent are 24 at 3.1 eV, 13 at 4.2 eV, 4.3 at 5.9 eV and 1.4 at 7.1 eV.", "The mean indices, the absorption, its onsets and the efficiency are from n and k averaged over the three principal polarisations, whose permittivities are the eigenvalues of the complex tensor. The electronic permittivity is the mean of those eigenvalues in the static limit, and so needn't be the mean index squared.", "Sunlight (AM1.5G) offers 2.5 mA/cm² above the band gap of 2.88 eV, of which a film 500 nm thick on a mirror, with no reflection at its front, absorbs 2.2. With only the radiative loss of a perfect absorber with that gap, a film's efficiency would be 5.1%.", "At photon energies where a polarisation has a negative ε₁ and an ε₂ under 0.05, it reflects light and hardly absorbs it, so its k counts as zero in the absorption, the onsets and the efficiency. That holds for a uniform film, and for these smeared lines, which have no far tails. Lines with tails could absorb much of that light, and so could a film of very fine grains, unless all three ε₁ are negative. Counting that k would raise the efficiency from 5.1 to 5.9%. Part of the solar current comes from photon energies at which a polarisation has a negative ε₁, and a flat face would reflect over 90% of its light. Leaving those k out would lower the efficiency from 5.1 to 4.6%.", "The remaining notes are on the crystal's structure and ground state.", "Its volume ends 6% smaller than in the measured structure from which it began. The calculation leaves out thermal and zero-point expansion."]}, "run_times": {"this_property": ["HSE06 single point with band energies (56 atoms, 18 k-points, bands at 7 k-points): 27 s on 32 vCPUs (AMD EPYC).", "r²SCAN+rVV10 single point with independent-particle optics (56 atoms, 32 k-points, 16-point k-mesh for the optics, 260 bands, k·p interpolation between the k-points): 74 s on 16 vCPUs (Intel Xeon).", "r²SCAN+rVV10 single point with independent-particle optics (56 atoms, 32 k-points, 1 k-point for the optics, 75 empty bands): 21 s on 16 vCPUs (AMD EPYC).", "Together these used 40 vCPU-minutes."]}}